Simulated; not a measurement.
{"formula": "SrLaON", "space_group": "Pbcm", "property": "Bader charges", "method": {"name": "r²SCAN, with Bader's analysis of the density", "program": "our DFT code", "known_error": "In our tests on over 100 crystals, our DFT code's and VASP's mean charges of an element differed by 0.01 e in the median, and by about 0.3 e at most, in perchlorates, where our DFT code's match a calculation with all the electrons."}, "notes": ["A Bader charge is not an oxidation state: in a salt it's usually smaller, and in an alloy it also counts how the atoms share the space.", "Our own script averages the atoms' charges, and gives any maximum of the density on a bond between two like atoms of a non-metal or metalloid to those atoms.", "The remaining notes are on the crystal's structure and ground state.", "The crystal's relaxation began in space group Pca2_1 with 16 atoms in the primitive cell, and ended within 0.03 Å of the higher symmetry of space group Pbcm.", "The gap in r²SCAN is typically 20 to 30% too narrow, by our tests."], "values": {"mean_charges_e": {"Sr": 1.51, "La": 1.84, "O": -1.51, "N": -1.84}, "mean_basin_volumes_Å3": {"Sr": 19.3, "La": 22.6, "O": 20.0, "N": 21.9}}, "structure": {"cell": {"a": 8.695, "b": 7.348, "c": 5.251}, "sites": [["Sr", "4d", 0.1231, 0.0837, 0.25], ["La", "4d", 0.3729, 0.5777, 0.25], ["O", "4d", 0.1243, 0.4193, 0.25], ["N", "4d", 0.3827, 0.9103, 0.25]], "relaxed_in": "r²SCAN", "starting_structure": "a calculated one from the Open Quantum Materials Database"}, "ground_state": {"method": "r²SCAN", "program": "our DFT code", "energy_above_hull_meV_per_atom": 74, "magnetic_order": "none"}, "run_times": {"this_property": ["Our DFT code, r²SCAN single point with Bader charges (16 atoms, 120 k-points): 22 s on 4 vCPUs (AMD EPYC)."]}}